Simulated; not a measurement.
{"formula": "Ca2Hf7O16", "space_group": "R-3", "property": "point defect", "of": {"defect": "F on O's site", "site": ["O", "18f", 0.0076, 0.2882, 0.9596]}, "method": {"name": "r²SCAN supercell at one k-point, searched from several starting structures in PBEsol, corrected for its size, and set against HSE06's band edges", "program": "VASP 6.6.1, with our DFT code for the band edges and the permittivity, and pydefect 0.10.1 for the correction"}, "notes": ["The remaining notes are on the crystal's structure and ground state.", "The gap in r²SCAN is typically 20 to 30% too narrow, by our tests."], "caution": "Some of these results are doubtful; see the notes after them.", "structure": {"cell": {"a": 6.327, "c": 26.355}, "sites": [["Ca", "6c", 0, 0, 0.3333], ["Hf", "3a", 0, 0, 0], ["Hf", "18f", 0.0016, 0.3725, 0.8859], ["O", "6c", 0, 0, 0.238], ["O", "6c", 0, 0, 0.4263], ["O", "18f", 0.0076, 0.2882, 0.9596], ["O", "18f", 0.0135, 0.2876, 0.1361]], "relaxed_in": "r²SCAN", "starting_structure": "a calculated one from the Materials Project"}, "values": {"host_band_gap_eV": 5.98, "stable_charges": [1], "further_charges_may_be_stable": true, "transition_levels": [], "formation_energy_with_fermi_level_at_valence_band_top_eV": {"+1": -3.91}, "formation_energy_with_fermi_level_in_mid_gap_eV": -0.92, "growth_for_these_energies": {"favours_the_defect": "most", "chemical_potentials_from_elements_at_0_K_eV": {"F": -5.77, "O": -5.67}, "in_equilibrium_with": ["solid HfO₂ from the Materials Project", "solid CaHfO₃ from the Materials Project", "solid CaF₂ from the Materials Project", "solid Hf₆O (structure by analogy)"]}}, "ground_state": {"method": "r²SCAN", "program": "our DFT code", "energy_above_hull_meV_per_atom": 3, "magnetic_order": "none"}, "notes_on_the_results": {"notes": ["Charges from +1 to −1 were calculated, in a supercell of 75 atoms whose images lie 9.5 Å apart. There, at one mean-value k-point, away from Γ, VASP relaxed 13 defect structures with PBEsol, and then, with r²SCAN, the best at each charge that the defect held. A relaxation stops, often at its first step in the second functional, once it is predicted to gain under 4 meV more in the first or 8 meV in the second, and that gain is counted. One that runs out of steps may have up to 50 meV left. The size correction (after Kumagai and Oba) uses a static permittivity of 18.3 to 18.9 by axis. Of three sites it is on the one that is lowest at a charge of +1, by 0.46 and 0.72 eV in PBEsol. Its other charges were started only there, and on another site its levels may differ. Of the four sites that O has, only three were calculated.", "Aligned by the mean electrostatic potential, HSE06's valence-band top lies 0.70 eV below r²SCAN's, and its conduction-band bottom 0.42 eV above r²SCAN's, whose gap is 4.86 eV with the supercell's settings. These values leave out spin–orbit coupling, which hardly changes the ground state's gap. Unless it is said below, a deep level stays put while those edges move, so its depth changes by that edge's shift.", "At a charge of +1, it has 2 Hf at 2.16 to 2.22 Å and 1 O at 2.62 Å, where O had 2 Hf at 2.02 to 2.09 Å and 1 O at 2.67 Å. At a charge of −1, it has 2 Hf at 2.18 to 2.22 Å, 2 O at 2.58 Å and 1 Ca at 2.60 Å, where O had 2 Hf at 2.02 to 2.09 Å, 1 Ca at 2.49 Å and 2 O at 2.67 to 2.70 Å.", "These energies put the crystal 3 meV per atom above its competing phases of other formulas, which is within the functional's error, so it is taken as level with them, which narrows the chemical potentials' range or fixes them.", "The following capture's numbers are only for information, and aren't settled, since the energy of one of its two charges isn't. At a charge of 0 the defect can capture a hole from the valence-band top, which frees 4.54 eV. The atoms then move, by 2.6 amu^½ Å in mass-weighted distance, and give 1.22 eV to phonons, so the emission peaks at 3.31 eV. Of that relaxation, 0.34 eV is the correction for the cell's size, mostly for the ions' polarisation beyond it. The motion and its forces are only those within the cell. By the forces that set off that motion, the phonons' mean energy is 58 meV, and so the Huang–Rhys factor is 21. That makes the band 0.63 eV wide at half its height in the cold, and 0.70 eV at 300 K. The two states' parabolas cross 2.2 eV up, which is the classical barrier to capture without light. Any error in HSE06's gap passes into these energies. This capture is at the level (+1/0), 4.54 eV above the valence-band top and 1.44 eV below the conduction-band bottom. That isn't among the levels above, since the state at a charge of 0 misses being stable by 0.01 eV where it comes nearest. In that state the electron traps itself. 23% of its orbital is on one Hf, with 31% in all on four more Hf and 12% in all on two O nearby. The first Hf's 6 bonds to O, of 2.04 to 2.22 Å, change by between −0.03 and +0.08 Å, and its bond to F, of 2.16 Å, lengthens by 0.04 Å.", "At a charge of −1, but for the move of the conduction-band bottom to HSE06's, electrons are bound hardly more deeply than in the perfect crystal, if at all, and may lie on the host. So that charge isn't counted. Whether a charge more negative than +1 is stable isn't known, since that turns on an energy that this method can't give.", "These numbers aren't settled, and are only for information. With the Fermi level at the valence-band top, the formation energy came out at 0.62 eV at a charge of 0 and 5.15 eV at −1. Counted from the valence-band top, the runs put the level (+1/−1) at 4.53 eV.", "F₂ and O₂ are taken as no richer than at 1000 K and 1 bar, and all else is at 0 K. With the Fermi level less than 3.91 eV above the valence-band top its energy is below zero, so it would form until it had pushed the Fermi level back.", "Only the nearest neighbours are listed, so longer bonds may be left out. HSE06 often makes so wide a gap too narrow, by a few tenths of an eV or, in the widest, by over 2 eV, so levels may lie further from one edge or both than is given, and one just inside the true gap may be missed. The edges' error also passes into the formation energies of charged states, and of those with a shallow or localised carrier."], "on_the_method": {"known_error": "Twenty donors' levels were 0.15 eV from measured ones on average, but the seven deeper than 0.1 eV were 0.4 off and the worst 1.4; formation energies were 0.5 eV off for Schottky and Frenkel pairs, nearly all in halides, and a like calculation of neutral oxygen vacancies was 0.8 eV off."}}, "run_times": {"this_property": ["Our DFT code, r²SCAN single point (25 atoms, 32 k-points): 12 s on 4 vCPUs (Intel Xeon 6975P-C).", "Our DFT code, HSE06 single point with band energies (25 atoms, 25 k-points, bands at 2 k-points): 86 s on 16 vCPUs (AMD EPYC).", "Our DFT code, r²SCAN single point with band energies (25 atoms, 81 k-points, bands at 4 k-points): 24 s on 4 vCPUs (Intel Xeon 6975P-C).", "Our DFT code, r²SCAN DFPT Γ-point phonons, permittivity and Born charges with their ground state (25 atoms, 32 k-points, further k-points of its own for the field's response): 3.0 min on 4 vCPUs (AMD EPYC 9R45).", "pydefect, finite-size charge corrections, 16 runs: 2 to 3 s each on 4 vCPUs (AMD EPYC), summing to 37 s.", "Its runs, timed or not, include those on the perfect crystal, and any on an element, but not those behind its hull of competing phases."]}}